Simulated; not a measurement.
{"formula": "LiMgPtSn", "space_group": "F-43m", "property": "optical response and colour of a metal", "method": {"name": "r²SCAN", "program": "dft", "known_error": "In our tests on 21 metals, its reflectance near 633 nm missed the measured one by 4 percentage points in the median, but by 19 to 28 in copper, TiN and AuAl₂, and in an earlier test by 38 in VN."}, "notes": ["The spectrum is that of independent particles, without local fields or spin–orbit coupling. The free electrons' damping isn't calculated, but taken as 0.1 eV. The transitions between bands are smeared by 0.1 eV, and their lifetimes, which would smooth peaks and dips, are left out.", "A reflectance is a flat surface's at normal incidence, and the colour is that of its mirror reflection in daylight. They and ε are means over polarisations. The film is free-standing and has that mean ε, and the sunlight is AM1.5G. The sphere is far smaller than the wavelength, and a value for a range is a mean over photon energy. The dip is the lowest clear local minimum from 390 to 750 nm, and its place is only rough.", "The lowest plasmon is taken as the first energy at which ε₁ rises through zero with an ε₂ under 2, or under 5 if that zero is sharp. The strongest peak of energy loss can lie far higher."], "structure": {"cell": {"a": 6.439}, "sites": [["Li", "4a", 0, 0, 0], ["Mg", "4c", 0.25, 0.25, 0.25], ["Pt", "4b", 0.5, 0.5, 0.5], ["Sn", "4d", 0.75, 0.75, 0.75]], "relaxed_in": "r²SCAN", "starting_structure": "a measured one from the Crystallography Open Database"}, "values": {"unscreened_plasma_energy_of_free_electrons_eV": 6.63, "lowest_plasmon_eV": 2.07, "interband_onset_eV": null, "width_of_clear_window_above_plasmon_eV": 0.21, "reflectance_percent": {"450 nm": 37, "550 nm": 11, "633 nm": 54, "650 nm": 65}, "permittivity_at_633_nm": {"ε1": -2.0, "ε2": 1.6}, "dip_in_reflectance": {"wavelength_nm": 570, "reflectance_percent": 6}, "interband_ε2": {"0.5 eV": 31, "0.75 eV": 11, "1 eV": 4.0, "1.25 eV": 2.2, "1.5 eV": 1.6, "2 eV": 0.95, "3 eV": 13, "5 eV": 7.1}, "plasmonic_quality_−ε1/ε2_at_633_nm": 1.3, "colour_CIELAB": {"L*": 50, "a*": 40, "b*": -27, "C*": 48}, "sunlight_absorbed_by_an_opaque_piece_percent": 35, "daylight_through_a_10_nm_film_percent": 81, "absorption_of_a_small_sphere_in_water_um2_per_um3": {"400 to 700 nm": 23, "700 to 1350 nm": 6.3}, "mean_interband_ε2_from_800_to_2500_nm": 8.0}, "ground_state": {"method": "r²SCAN", "program": "dft", "energy_above_hull_meV_per_atom": 0, "magnetic_order": "none"}, "notes_on_the_results": {"notes": ["With the transitions between bands, the lowest plasmon lies at 2.07 eV, where the mean ε₁ rises through zero and ε₂, with the free electrons' part, is 1.4.", "Up to 8 eV, the mean ε₂ of the transitions between bands has local peaks of 16 at 3.6 eV and 9.0 at 7.0 eV. It is already over 1 at 0.3 eV, the lowest energy that is looked at, so no onset is given. But it falls under 1 higher up. Counting only energies below 5 eV, it stays there longest from 1.95 eV, and that stretch ends at 2.28 eV. It stays under 1 from the plasmon up to 2.28 eV, which is a clear window of 0.21 eV.", "Between 0.5 and 5 eV, a small sphere of it in water absorbs with its most prominent peak at 1.88 eV, where its cross-section for each volume is 117 μm² per μm³ and ε is −3.5 + 1.7i. The sphere's plasmon needs ε₁ near −3.5 and a small ε₂."]}, "run_times": {"this_property": ["r²SCAN single point with independent-particle optics (4 atoms, 1,024 k-points, 26 empty bands): 36 s on 4 vCPUs (AMD EPYC)."]}}